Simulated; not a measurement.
{"formula": "Ba3MgSb2O9", "space_group": "P6_3/mmc", "property": "the electronic and static permittivities, Born charges and optical vibrations at Γ", "method": {"name": "the dielectric response, starting from the crystal as relaxed in r²SCANh", "program": "our DFT code", "run_in": "r²SCANh", "by_quantity": ["birefringence: r²SCANh, of the electrons alone, at long wavelengths; in size", "refractive index: r²SCANh, of the electrons alone, at long wavelengths"], "in_general": "Perturbation theory gives the electronic permittivity and, except in most magnets, the Born charges. Where it can't take the ground state's functional, another stands in. Harmonic vibrations give the ions' part. Against measurements, r²SCAN's electronic permittivity was typically 5% off (HSE06's 2%), at worst 31% high or 66% low, and the top frequency 3%. Across 120 crystals, r²SCAN's static permittivity was typically 4% off below 20, and 21% above. Our DFT code gives the electrons' response and force constants. A repeat uses VASP. Our own scripts take slopes where runs give only forces or Berry phases, impose symmetry and sum rules, find the modes, and apply Gonze and Lee's formulas.", "caveats": ["Our DFT code calculated the response to a field and the vibrations at Γ by perturbation theory in r²SCANh, for the relaxed crystal. The force constants come from a coarser k-mesh than usual, and are corrected by the change that r²SCAN shows between the two. The field's k-mesh was a little too coarse. So the response is corrected by two thirds of the change that r²SCAN shows from that mesh to a converged one, since HSE06's electronic permittivity changed by about that share in our tests.", "Those differ slightly, which adds to the error of any difference between the runs, and can by itself fail a check."]}, "structure": {"cell": {"a": 5.845, "c": 14.416}, "sites": [["Ba", "2b", 0, 0, 0.25], ["Ba", "4f", "1/3", "2/3", 0.0889], ["Mg", "2a", 0, 0, 0], ["Sb", "4f", "1/3", "2/3", 0.6513], ["O", "6h", 0.519, 0.038, 0.25], ["O", "12k", 0.1695, 0.339, 0.5839]], "relaxed_in": "r²SCANh", "starting_structure": "a measured one from the Crystallography Open Database"}, "values": {"electronic_permittivity": 3.56, "static_permittivity": 16.6, "refractive_index": 1.887, "birefringence": 0.027, "lowest_optical_vibration_at_Γ_in_cm⁻¹": 57, "highest_vibration_at_Γ_without_the_longitudinal_shift_in_cm⁻¹": 783, "highest_vibration_at_Γ_with_the_longitudinal_shift_in_cm⁻¹": 783}, "notes_on_the_results": {"notes": ["Our DFT code calculated the response to a field and the vibrations at Γ by perturbation theory in r²SCANh, for the relaxed crystal. The force constants come from a coarser k-mesh than usual, and are corrected by the change that r²SCAN shows between the two. The field's k-mesh was a little too coarse. So the response is corrected by two thirds of the change that r²SCAN shows from that mesh to a converged one, since HSE06's electronic permittivity changed by about that share in our tests. Uncorrected, its mean is 3.55.", "Electronic permittivity ε∞, with the ions held: 3.53 in the plane of a and b and 3.63 along c, with a mean of 3.56. Well below the gap and above the vibrations, the mean gives a refractive index of 1.887, and the birefringence is 0.027, with the higher index for a field along c.", "Born charges in e, as means over directions: Ba1 +2.69, Ba2 +2.80, Mg +2.54, Sb +4.04 (principal values +3.76, +3.76 and +4.62), O1 −2.07 (principal values −2.37, −2.11 and −1.73), O2 −2.12 (principal values −2.57, −1.90 and −1.88).", "Static permittivity, with the ions free and the cell held: 15.3 in the plane of a and b and 19.2 along c, with a mean of 16.6. Of the 13.1 that the ions add to the mean, 4.70 comes from the vibration at 126 cm⁻¹ (kinetic energy 52% Ba, 24% Sb and 23% O), 3.22 from that at 101 cm⁻¹ (50% Ba, 29% Sb and 21% O) and 1.66 from that at 303 cm⁻¹ (65% O, 21% Sb and 14% Mg). The polar vibrations' mean frequency, weighted by what each adds and taken over inverse squares, is 136 cm⁻¹.", "Optical vibrations at Γ, without the longitudinal shift, run from 57 to 783 cm⁻¹, and number 87. The lowest one's kinetic energy is 58% Ba, 27% Sb and 16% O, and the highest one's 94% O. With the field that a long polar wave brings, the polar vibrations reach 762 cm⁻¹ at most, so the highest frequency is still the 783 of one that isn't polar."]}, "run_times": {"this_calculation": ["Our DFT code, r²SCANh DFPT Γ-point phonons with their ground state (30 atoms, 18 k-points): 31 min on 32 vCPUs (AMD EPYC).", "Our DFT code, r²SCAN DFPT Γ-point phonons with their ground state, 2 runs (30 atoms): 86 s (32 k-points) and 1.9 min (18 k-points) on 16 vCPUs (Intel Xeon).", "Our DFT code, r²SCANh single point (30 atoms, 9 k-points): 20 s on 16 vCPUs (Intel Xeon).", "Our DFT code, r²SCANh DFPT permittivity and Born charges with their ground state (30 atoms, 9 k-points): 5.1 min on 16 vCPUs (Intel Xeon).", "Our DFT code, r²SCAN DFPT permittivity and Born charges with their ground state (30 atoms, 9 k-points): 31 s on 16 vCPUs (AMD EPYC).", "Our DFT code, r²SCAN DFPT permittivity and Born charges with their ground state (30 atoms, 32 k-points, 32-point k-mesh for the density and further k-points of its own for the field's response): 36 s on 16 vCPUs (Intel Xeon).", "Together these used 19 vCPU-hours."]}}